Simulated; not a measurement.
{"formula": "Cu2GaAlO4", "space_group": "P-3m1", "property": "point defect", "of": {"defect": "Cu vacancy"}, "method": {"name": "HSE06 supercell at one k-point, with the atoms held where r²SCAN left them after a search in PBEsol, and corrected for its size", "program": "VASP 6.6.1, with our DFT code for the band gap and the permittivities, and pydefect 0.10.1 for the correction"}, "notes": ["Charges from +1 to −1 were calculated, in a supercell of 96 atoms whose images lie 10.1 Å apart. There, at one mean-value k-point, away from Γ, VASP relaxed nine defect structures with PBEsol, and then, with r²SCAN, the best at each charge that the defect held. A relaxation stops, often at its first step in the second functional, once it is predicted to gain under 4 meV more in the first or 8 meV in the second, and that gain is counted. One that runs out of steps may have up to 50 meV left. The size correction (after Kumagai and Oba) uses a static permittivity of 6.8 to 10.7 by axis.", "The remaining notes are on the crystal's structure and ground state.", "r²SCAN binds monovalent Cu in oxides too weakly against divalent Cu and the metal, by about 0.1 eV for each Cu atom in our test against measurement. So it makes Cu₂O unstable against CuO and Cu, though the real one is stable.", "r²SCAN puts Cu's and Ag's filled d levels too high, so such a compound's gap is typically 0.8 to 1.5 eV too narrow, and can close."], "caution": "Some of these results are doubtful; see the notes after them.", "structure": {"cell": {"a": 2.905, "c": 11.375}, "sites": [["Cu", "2d", "1/3", "2/3", 0.2534], ["Ga", "1a", 0, 0, 0], ["Al", "1b", 0, 0, 0.5], ["O", "2d", "1/3", "2/3", 0.0905], ["O", "2d", "1/3", "2/3", 0.4167]], "relaxed_in": "r²SCAN", "starting_structure": "a calculated one from the Open Quantum Materials Database"}, "values": {"host_band_gap_eV": 2.89, "stable_charges": [0, -1], "transition_levels": [{"charges": "0/-1", "above_valence_band_eV": null, "below_conduction_band_eV": null}]}, "ground_state": {"method": "r²SCAN", "program": "our DFT code", "energy_above_hull_meV_per_atom": 10, "magnetic_order": "none"}, "notes_on_the_results": {"notes": ["VASP then ran HSE06 on three of the defect's structures and on the perfect cell, with the atoms held. Those are the states that were stable in r²SCAN or might become so, and the hybrid hasn't tested any other charge. The valence-band top is the perfect cell's highest level, moved by r²SCAN's step from its k-point to the true top, and the gap of 2.9 eV is HSE06's by our DFT code.", "A carrier is widely spread in the hybrid. In so small a cell its exchange with itself and the size correction then make its level too deep, so that isn't settled. In our tests such acceptors came out 0.15 to 0.35 eV deeper than measured.", "As the Fermi level rises through the gap, the defect's charge goes from 0 to −1. (0/−1) isn't settled, and came out 0.40 eV above the valence-band top and 2.49 eV below the conduction-band bottom. No positive state was found to be stable in the gap.", "Counting from the valence-band top, the study from r²SCAN's energies, in the same gap, has (0/−1) at 0.16 eV.", "At a charge of −1, its 2 nearest O (at first 1.86 Å away) move by under 0.05 Å on average. At a charge of 0, with one unpaired electron and 74% of the atoms' spin on eight Cu, its 2 nearest O (at first 1.86 Å away) move by under 0.05 Å on average.", "In HSE06 some of the charge is in a band at a charge of +1, so that state is left out.", "At a charge of 0 a carrier has a wide orbital, which in so small a cell gains up to 0.13 eV too much by exchange with itself, so it may be bound that much less.", "HSE06 often makes so wide a gap too narrow, by a few tenths of an eV or, in the widest, by over 2 eV, so levels may lie further from one edge or both than is given, and one just inside the true gap may be missed."], "on_the_method": {"known_error": "This sort of defect wasn't checked systematically, but donors' levels deeper than 0.1 eV were 0.3 eV from measured ones on average, and anion vacancies' 0.5 eV."}}, "run_times": {"this_property": ["Our DFT code, r²SCAN single point (8 atoms, 128 k-points): 5 s on 4 vCPUs (AMD EPYC).", "Our DFT code, HSE06 single point with band energies (8 atoms, 128 k-points, bands at 3 k-points): 24 s on 16 vCPUs (AMD EPYC).", "Our DFT code, r²SCAN single point with band energies (8 atoms, 300 k-points, bands at 4 k-points): 7 s on 4 vCPUs (AMD EPYC).", "Our DFT code, r²SCAN DFPT Γ-point phonons, permittivity and Born charges with their ground state (8 atoms, 225 k-points, further k-points of its own for the field's response): 20 s on 16 vCPUs (AMD EPYC).", "pydefect, finite-size charge corrections, 12 runs: 2 to 3 s each on 4 vCPUs (AMD EPYC), summing to 33 s.", "Its runs, timed or not, include those on the perfect crystal, and the semilocal search for the defect's structures."]}}